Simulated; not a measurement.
{"formula": "Ca3Au2Bi3", "space_group": "Cmcm", "property": "orbital make-up of the electronic states", "method": {"name": "r²SCAN+rVV10, with Löwdin's projections of the states", "program": "our DFT code", "known_error": "In our tests on 61 crystals, our DFT code and VASP agreed within 0.05 eV on a centre and 1 point on a share nine times in ten, but another choice of orbitals often changes a share by 10 to 60% of itself, and typically moves a centre by 0.1 eV, or by 0.3 for an early metal's d and 0.7 for a metal's p."}, "notes": ["Our DFT code projects the states on free atoms' orbitals, made orthogonal by Löwdin's method, and our own script averages over energy, so counts and shares are approximate.", "A shell's centre is the mean energy of the middle 80% of its filled states, over all its element's atoms, and its marks are the means around their 10% and 90% points. Its count includes its share of the bonds, so a formally empty shell has one too.", "Energies are from the Fermi level, and states are counted down to −12 eV, or −17 for Bi 6s and Bi 6p. A shell may have gaps between its marks, so its centre is a mean and needn't be a level. Weight in a distant band can pull a mark far out, and the centre too.", "Densities of states are of both spins, and are converged to about 5%, except beside narrow peaks and in dips. Those at the Fermi level are averaged over about 0.1 eV, so beside a steep edge they take in its tail.", "The rest of the states lies in shells that aren't named, such as most elements' outer s, or in no orbital, as between the atoms. Most metals' empty p shells aren't projected on, so their neighbours' counts and shares take in part of that weight.", "The empty d shell of Ca is projected on for the shares, and not for the counts.", "The d shell of Ca is wide enough to take in part of the neighbours' states, so its weight at the Fermi level can be too high.", "These states are calculated without spin–orbit coupling, which would split Au 5d and Bi 6p."], "values": {"filled_shells": {"Au 5d": {"electrons_per_atom": 9.8, "centre_eV": -4.84, "lower_mark_eV": -5.4, "upper_mark_eV": -3.7}, "Bi 6s": {"electrons_per_atom": 1.9, "centre_eV": -11.16, "lower_mark_eV": -11.9, "upper_mark_eV": -6.8}, "Bi 6p": {"electrons_per_atom": 4.3, "centre_eV": -2.62, "lower_mark_eV": -5.4, "upper_mark_eV": -0.6}}, "states_at_the_fermi_level_per_eV_per_atom": 0.33, "mean_states_per_eV_per_atom_in_ranges_from_the_fermi_level": {"−1.5 to 0 eV": 0.45, "−0.3 to 0 eV": 0.34, "0 to 0.3 eV": 0.28, "0 to 1.5 eV": 0.37}, "shares_at_the_fermi_level_percent": {"Bi 6p": 56, "Ca 3d": 23, "Au 5d": 7, "Bi 6s": 3, "the rest": 11}, "states_at_the_fermi_level_per_eV_per_atom_of_its_element": {"Ca 3d": 0.2, "Au 5d": 0.088, "Bi 6s": 0.025, "Bi 6p": 0.49}}, "structure": {"cell": {"a": 4.553, "b": 11.875, "c": 16.236}, "sites": [["Ca", "4c", 0, 0.1782, 0.25], ["Ca", "8f", 0, 0.4265, 0.1048], ["Au", "8f", 0, 0.2572, 0.615], ["Bi", "4c", 0, 0.8975, 0.25], ["Bi", "8f", 0, 0.129, 0.0501]], "relaxed_in": "r²SCAN+rVV10", "starting_structure": "a calculated one from the Alexandria database"}, "ground_state": {"method": "r²SCAN+rVV10", "program": "our DFT code", "energy_above_hull_meV_per_atom": 96, "magnetic_order": "none"}, "notes_on_the_results": {"notes": ["Within 1.5 eV of the Fermi level the density of states, per eV and atom and averaged over about 0.1 eV, is highest (0.65) at the lower end of that range. Within 1.5 eV of the Fermi level it is lowest (0.13) at +0.45 eV."]}, "run_times": {"this_property": ["Our DFT code, r²SCAN+rVV10 single point with density of states, 2 runs (16 atoms, 192 k-points, 1,024-point k-mesh for the density of states): 2.5 to 2.6 min each on 16 vCPUs (Intel Xeon).", "Of these, the runs added for the analysis of the shells (methods run: r²SCAN+rVV10) used 41 vCPU-minutes.", "Of these, the runs added for the analysis of the Fermi level (methods run: r²SCAN+rVV10) used 40 vCPU-minutes.", "A calculation may also rest on runs that weren't added for it."]}}